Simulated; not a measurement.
{"property": "the formation energy and dipole of a step, from a vicinal face", "crystal": "fcc Ni", "terrace": "(111)", "step": "the open step along [11-2]", "vicinal_face": "(132)", "PBEsol_sizes_ang": {"terraces' width": 4.9, "step's period": 4.24, "step's height": 2.0}, "series": ["The open step along [11-2] on Ni(111), by the terraces' width", "The open step along [11-2] between (111) terraces, on the (132) faces of fcc crystals, by the crystal"], "method": "Plane-wave PAW DFT in VASP 6.6.1, in r²SCAN+rVV10, PBEsol, RPBE and LDA, with the dataset Ni (made for PBE), a cutoff of 400 eV and 0.3 eV of first-order Methfessel–Paxton smearing, from which the energies are extrapolated to none. In rVV10, b is 11.95. PBEsol relaxed the atoms, keeping their symmetry, until no force passed 0.009 eV/Å, with rough real-space projectors and 31 k-points in the whole zone. Each method's energy is a single point on that structure, stretched to the method's own bulk lattice, on 168 k-points in PBEsol and as dense a mesh in the others. Each slab's energy includes a small correction for the truncation of its Ewald sum. The runs began ferromagnetic, with collinear spins. There is no spin–orbit, zero-point or thermal term. No reconstruction was tried, though some real faces and edges have one.", "definitions": "A vicinal face is a regular staircase of terraces and steps, each one layer high. The step's energy is the face's energy less that of its terraces, for each period or length of step, so it includes the steps' interaction at this spacing. The terraces' part is read from a straight line through the energies of relaxed flat slabs of 4 to 13 layers, whose single points have 2025 k-points, at as many Ni atoms for the area projected on the terrace. That fit, and the mean that gives the terrace's work function, weight the thicker slabs more. The dipole is the fall in the work function from the flat terrace's, times the face's area for each period of step and the vacuum's permittivity, and is positive with its positive end outward. Each slab was cut from the bulk crystal with a centre of inversion, so that its two faces are alike, and no atom is held. Lengths are in Å, and atoms are listed from the outermost in. Neighbours are those within 2.94 Å as cut. An atom's move and the mean change in its distances to them are from the slab as cut. Its d centre is the mean energy of its filled d states, relative to the Fermi level. Its moment is that within its PAW sphere.", "known_errors": "This method missed our check against 13 measured step energies, some of which are free energies at high temperature. r²SCAN+rVV10's median error was 17% (PBEsol 11%, LDA 14%, RPBE 41%), within our mark of 20%, but only 61% of clearly different pairs came in the right order, where we asked for 80%. Its eight values on Cu, Ag, Pt and Pb were all within 20%, and two on TiN(100) within 31%. On Nb(110) it was five times the measured value, whose surface probably held oxygen. Its dipoles were 28% under the measured one on Cu(111), and 76% under on Pt(111). In PBEsol tests, steps' energies on Cu(111), Cu(100), Ru(0001), Mo(110) and Ir(111) stayed within ±1.5% in slabs 16 to 24 Å thick. Al's were up to 17% higher at 18 Å than at 24 Å with a denser k-mesh and wider smearing, and their dipoles were up to 3.5 times as large, or of the other sign. From 24 to 36 Å, four of Al's then stayed within ±3%, though their dipoles still moved by 10 to 28%. One on Ir(110) varied by ±9% from 18 to 30 Å, one on Pb(100) by ±10% from 18 to 24 Å, and one on Pb(111) by ±13% from 18 to 36 Å. On wide terraces of Cu and Ag, a k-mesh 1.7 times as dense each way moved them by 1 to 3%. Relaxing in each method moved those on Cu, Ru, Mo and TiN(100) by at most 0.5%. None of 13 steps found a lower structure when shaken in a cell twice as long.", "step_energy_meV_per_period": {"r²SCAN+rVV10": 902, "PBEsol": 875, "RPBE": 705, "LDA": 927}, "step_energy_meV_per_ang": {"r²SCAN+rVV10": 212.2, "PBEsol": 206.3, "RPBE": 162.1, "LDA": 221.0}, "agreement": "The methods agree on its sign, and their range is 26% of their mean.", "changes_in_PBEsol's_energy_per_period_in_numerical_checks": {"a slab about 13 Å thick in place of 18": "-4 meV (0%)", "a k-mesh about 1.25 times as coarse each way": "-1 meV (0%)", "the two flat slabs of the nearest thicknesses in place of the line through all": "+0 meV (0%)"}, "vicinal_face's_surface_energy_J_per_m2": {"r²SCAN+rVV10": 2.887, "PBEsol": 2.752, "RPBE": 2.036, "LDA": 2.991}, "vicinal_face's_work_function_eV": {"r²SCAN+rVV10": 4.49, "PBEsol": 4.72, "RPBE": 4.39}, "step_dipole_debye_per_period": {"r²SCAN+rVV10": 0.283, "PBEsol": 0.295, "RPBE": 0.273}, "left_out": "That work function and the dipole aren't given in LDA, where the runs met their tolerance on the energy before the densities had settled enough for those.", "change_in_PBEsol's_dipole_on_the_thinner_slab": "+0.007 debye (2%)", "in_PBEsol": {"missing_neighbours_per_period_beyond_the_terraces'": 4.0, "estimate_from_the_terrace's_energy_and_square_roots_of_neighbour_counts_meV_per_period": 1134, "fall_in_the_step's_energy_by_relaxation_meV_per_period": 89, "slab": {"face": "(132)", "atoms": {"Ni": 36}, "thickness_in_the_terrace's_layers": 9.0, "cell_ang": [[4.24, 0.0, 0.0], [-1.413, 5.288, 0.0], [0.0, 0.0, 28.2]], "upper_face's_atoms_that_lack_neighbours": ["Ni at -1.07 3.93 22.05; 6 neighbours; moved by -0.01 -0.04 -0.14; bonds -2.8%; d centre -1.63 eV; 0.78 μB", "Ni at 1.06 2.83 21.66; 8 neighbours; moved by +0.00 +0.00 -0.08; bonds -1.3%; d centre -1.78 eV; 0.73 μB", "Ni at 3.18 1.70 21.25; 9 neighbours; moved by +0.00 +0.00 -0.02; bonds -0.8%; d centre -1.83 eV; 0.69 μB", "Ni at 1.05 0.57 20.83; 10 neighbours; moved by -0.01 +0.00 +0.02; bonds -0.3%; d centre -1.92 eV; 0.67 μB", "Ni at 1.74 4.75 20.37; 11 neighbours; moved by -0.02 +0.03 +0.03; bonds -0.3%; d centre -2.04 eV; 0.65 μB"]}}, "terrace's_surface_energy_J_per_m2": {"r²SCAN+rVV10": 2.426, "PBEsol": 2.298, "RPBE": 1.683, "LDA": 2.5}, "terrace's_work_function_eV": {"r²SCAN+rVV10": 4.96, "PBEsol": 5.21, "RPBE": 4.83, "LDA": 5.5}, "bulk_lattices_ang": {"r²SCAN+rVV10": {"a": 3.47}, "PBEsol": {"a": 3.462}, "RPBE": {"a": 3.554}, "LDA": {"a": 3.426}}, "bulk_moments_muB": {"r²SCAN+rVV10": 0.73, "PBEsol": 0.63, "RPBE": 0.66, "LDA": 0.6}, "run_times": ["r²SCAN+rVV10 fit of a bulk lattice, in VASP (1 atoms): 470 s on 16 vCPUs (AMD EPYC).", "PBEsol fit of a bulk lattice, in VASP (1 atoms): 123 s on 16 vCPUs (AMD EPYC).", "RPBE fit of a bulk lattice, in VASP (1 atoms): 62 s on 16 vCPUs (Intel Xeon).", "LDA fit of a bulk lattice, in VASP (1 atoms): 122 s on 16 vCPUs (AMD EPYC).", "PBEsol relaxation of a slab, in VASP (36 atoms): 1,075 s on 32 vCPUs (AMD EPYC).", "r²SCAN+rVV10 single point of a slab, in VASP (36 atoms): 14,064 s on 32 vCPUs (AMD EPYC).", "PBEsol relaxation of a slab, in VASP, 11 runs (4 to 26 atoms): 81 to 890 s each on 16 vCPUs (AMD EPYC).", "r²SCAN+rVV10 single point of a slab, in VASP, 12 runs (4 to 13 atoms): 374 to 4,939 s each on 16 vCPUs (AMD EPYC, Intel Xeon).", "PBEsol single point of a slab, in VASP, 2 runs (36 atoms): 2,035 to 5,786 s each on 32 vCPUs (AMD EPYC).", "PBEsol single point of a slab, in VASP, 11 runs (4 to 26 atoms): 95 to 4,698 s each on 16 vCPUs (AMD EPYC).", "RPBE single point of a slab, in VASP (36 atoms): 4,908 s on 32 vCPUs (AMD EPYC).", "RPBE single point of a slab, in VASP, 10 runs (4 to 13 atoms): 90 to 1,719 s each on 16 vCPUs (AMD EPYC).", "LDA single point of a slab, in VASP (36 atoms): 4,068 s on 32 vCPUs (AMD EPYC).", "LDA single point of a slab, in VASP, 12 runs (4 to 13 atoms): 121 to 2,387 s each on 16 vCPUs (AMD EPYC, Intel Xeon)."]}